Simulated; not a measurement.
{"formula": "CuCdPdO4", "space_group": "Imma", "property": "band gap", "method": {"name": "HSE06, without phonons or spin–orbit coupling", "program": "dft", "known_error": "In our tests on nine magnetic oxides of copper, HSE06's gap was always wider than the measured one, by 1.4 eV on average."}, "notes": ["Whether the gap is direct is judged in the zone of the magnetic cell, which is twice as large as the crystal's primitive cell and folds its bands.", "The remaining notes are on the crystal's structure and ground state.", "r²SCAN binds monovalent Cu in oxides too weakly against divalent Cu and the metal, by about 0.1 eV for each Cu atom in our test against measurement. So it makes Cu₂O unstable against CuO and Cu, though the real one is stable.", "r²SCAN can choose the wrong magnetic order, or give one to a crystal that really has none."], "structure": {"cell": {"a": 5.773, "b": 6.115, "c": 9.561}, "sites": [["Cu", "4c", 0.25, 0.25, 0.25], ["Cd", "4e", 0, 0.25, 0.6594], ["Pd", "4a", 0, 0, 0], ["O", "8h", 0, 0.0396, 0.2096], ["O", "8i", 0.225, 0.25, 0.9953]], "relaxed_in": "r²SCAN", "starting_structure": "a calculated one from the Alexandria database"}, "values": {"band_gap_eV": 1.97, "gap_type": "indirect", "least_direct_gap_eV": 2.24, "sizes_of_the_largest_moments_within_atomic_spheres_μB": {"Cu": 0.74, "O": 0.12}}, "ground_state": {"method": "r²SCAN", "program": "dft", "energy_above_hull_meV_per_atom": 35, "band_gap_eV": 0.53, "magnetic_order": "antiferromagnetic"}, "run_times": {"this_property": ["HSE06 single point with band energies (28 atoms, 30 k-points, bands at 6 k-points, spin-polarised): 6.1 min on 16 vCPUs (Intel Xeon)."]}}